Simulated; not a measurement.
{"formula": "LaIrF6", "space_group": "Fm-3m", "property": "effective masses", "method": {"name": "r²SCAN without spin–orbit coupling or phonons, as the bare bands' conductivity masses, averaged over each edge's carriers at 300 K", "program": "The DFT code and BoltzTraP2 26.3.1"}, "notes": ["The distance to the next band is the least at one k-point, among the states within 0.1 eV of the edge.", "Spin–orbit coupling on its heavy atoms can change the masses markedly.", "Spin–orbit coupling splits a degenerate valence top, and in our tests on nine cubic crystals made the holes' density-of-states mass 1.8 times lighter.", "The remaining notes are on the crystal's structure and ground state.", "In our tests on compounds of Rh, Ir, Pd, Pt or Au with oxygen or a halogen, the gap in r²SCAN was typically 30 to 50% narrower than HSE06's, which may itself be too wide.", "With spin–orbit coupling a gap in r²SCAN is usually too narrow, so it needn't be nearer the real one than the gap without."], "caution": "Some of these results are doubtful; see the notes after them.", "structure": {"cell": {"a": 8.646}, "sites": [["La", "4a", 0, 0, 0], ["Ir", "4b", 0.5, 0.5, 0.5], ["F", "24e", 0.2685, 0, 0]], "relaxed_in": "r²SCAN", "starting_structure": "a calculated one from the Alexandria database"}, "values": {"electron_mass_mₑ": 1.9, "electron_density_of_states_mass_mₑ": 7.6, "effective_density_of_conduction_states_at_300_K_per_cm3": 5.3e+20, "conduction_bottom_at": "Γ", "distance_to_the_next_conduction_band_eV": 0.0, "hole_mass_mₑ": 8.2, "hole_density_of_states_mass_mₑ": 28, "effective_density_of_valence_states_at_300_K_per_cm3": 3.8e+21, "valence_top_at": "X", "distance_to_the_next_valence_band_eV": 0.0}, "ground_state": {"method": "r²SCAN", "program": "dft", "energy_above_hull_meV_per_atom": 105, "magnetic_order": "none"}, "notes_on_the_results": {"notes": ["Two bands meet at the conduction bottom, to within 5 meV.", "Two bands meet at the valence top, to within 5 meV.", "With spin–orbit coupling the valence top is at W, so the holes' masses may differ from these."], "on_the_method": {"known_error": "We have no test on bands as narrow as its holes', whose masses depend strongly on the functional, and whose real carriers often hop as small polarons."}}, "run_times": {"this_property": ["r²SCAN single point with band energies, 4 runs (8 atoms, 4×4×4 k-mesh): from 7 s (bands at 20 k-points) to 14 s (bands at 120 k-points) on 4 vCPUs (AMD EPYC), summing to 35 s.", "r²SCAN single point with band energies, 3 runs (8 atoms, 4×4×4 k-mesh): from 7 s (bands at 216 k-points) to 10 s (bands at 320 k-points) on 16 vCPUs (AMD EPYC), summing to 25 s.", "BoltzTraP2, band interpolation and Boltzmann transport (8 atoms, 5 bands, 331 irreducible k-points): 15 s on 4 vCPUs (AMD EPYC).", "Together these used 10 vCPU-minutes."]}}